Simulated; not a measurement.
{"formula": "VNi3Pt3", "space_group": "P6_3/m", "property": "magnetocrystalline anisotropy and orbital moments", "method": {"name": "r²SCAN with spin–orbit coupling, in the projected form, by second variation, summed by tetrahedra, without the spins' canting", "program": "dft", "known_error": "On 20 ferromagnetic metals in our tests, given their measured structures and orders, it had the measured easy direction for 16 and the anisotropy constant within a factor of two for 10, but another order can reverse its sign. r²SCAN has no unique form for spins that can tilt. On 60 random magnets with small cells, in the DFT code but with smearing, older PAW data and coarser k-meshes, the spin–orbit part in its multicollinear form, which we trust less, differed from the projected form's by a median of 21%, and had the other sign for 6."}, "notes": ["In the calculated order, spins are parallel out to 2.59 Å, and opposed in all of the Ni–V pairs at 2.71 Å and in none of the Ni–Ni pairs at 3.63 Å. The real crystal's pattern can be another.", "With so heavy an element, second variation can be a third off a self-consistent result.", "The anisotropy is for 0 K, and includes the dipolar energy. We haven't tested the orbital moments against measurements.", "The remaining notes are on the crystal's structure and ground state.", "r²SCAN can give a metal moments that are too large, or that the real one lacks, and can choose the wrong order."], "structure": {"cell": {"a": 7.028, "c": 4.263}, "sites": [["V", "2c", "1/3", "2/3", 0.25], ["Ni", "6h", 0.0456, 0.2278, 0.25], ["Pt", "6h", 0.4554, 0.3677, 0.25]], "relaxed_in": "r²SCAN", "starting_structure": "a calculated one from the Alexandria database"}, "values": {"anisotropy_constant_MJ_per_m3": -0.5, "anisotropy_energy_meV_per_magnetic_atom": -0.071, "easy_plane_at_right_angles_to": "c", "direction_is_clear_of_the_k_point_error": true, "field_that_turns_it_out_of_the_plane_T": 4.2, "spin_magnetisation_T": 0.29, "orbital_moments_μB": {"spins along c": {"V": 0.0, "Ni": 0.026, "Pt": 0.03}, "spins along a": {"V": -0.025, "Ni": 0.036, "Pt": 0.035}}}, "ground_state": {"method": "r²SCAN", "program": "dft", "energy_above_hull_meV_per_atom": 40, "magnetic_order": "ferrimagnetic"}, "notes_on_the_results": {"notes": ["Spin–orbit coupling is added to the collinear state by second variation. In r²SCAN the spin moments within atomic spheres are V −0.39, Ni 0.83, Pt 0.15 μB. The magnetic atoms are taken to be those of V and Ni.", "The spins lie in the plane at right angles to c. Along c they cost 0.071 meV per magnetic atom more, so K = −0.50 MJ/m³, to within about 0.13 from the k-points and how they are summed.", "In meV per magnetic atom, the energy along a less that along c is made of −0.087 from spin–orbit coupling in second variation with smearing, +0.013 from removing the smearing and +0.003 from the dipolar fields between the atoms (without a sample's shape). Half the change in each element's spin–orbit energy is V +0.000, Ni −0.037, Pt −0.056. That splits what two elements cause together equally between them, and would add up to the first part if second order were exact.", "Orbital moments are means over a site's atoms, projected on orthogonalised (Löwdin) atomic orbitals, in second variation, and positive where parallel to the atom's spin.", "As a magnet it has no easy axis, and so no magnetic hardness.", "The dipolar part is summed over the spin density of the run without spin–orbit coupling. It leaves out each atom's field on itself, taking an atom to be all the points that lie nearest to it.", "In its projected form, r²SCAN sees the spin density only along the direction that is being tested, so a tilt of the spins away from that direction has no exchange field. Symmetry lets the spins cant when they lie along some of these directions. The projected form leaves out the energy of that canting, which can exceed the whole anisotropy, and reverse its sign.", "The moments in this calculation differ from the ground state's by up to 0.13 μB, so it may be in another electronic state, with another anisotropy.", "The finest k-mesh has 6,561 points. The directions' energies are summed on it by tetrahedra, which have no smearing but converge more slowly with the k-mesh. The density, the spin and orbital moments and the elements' shares have a Gaussian smearing of 0.1 eV. The PAW data and the cutoff, of 627 eV, are the defaults of the DFT code."]}, "run_times": {"this_property": ["r²SCAN single point (14 atoms, 243 k-points, spin-polarised): 69 s on 8 vCPUs (Intel Xeon).", "NumPy and SciPy, dipolar sum over the spin density: 12 s on 8 vCPUs (Intel Xeon).", "r²SCAN single point with force-theorem magnetic anisotropy, continued from the converged state, 2 runs (14 atoms, 243 k-points, spin-polarised): 8.6 min (1,944-point k-mesh for the non-self-consistent bands) and 20 min (6,561-point k-mesh for the non-self-consistent bands) on 8 vCPUs (Intel Xeon).", "Together these used 4.0 vCPU-hours."]}}